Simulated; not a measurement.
{"formula": "Li2CuSb", "space_group": "F-43m", "property": "large polarons", "method": {"name": "r²SCAN, by Fröhlich's model and Feynman's solution of it, from the band masses, the Born charges and the vibrations at Γ", "program": "dft", "known_error": "In our tests on six simple semiconductors and halides, the electrons' coupling lay within 20% of the value that follows from measurements in five (listed by Devreese, arXiv:cond-mat/0004497) and was half of it in CuCl (whose measured phonon we took from memory), and holes, edges of d or f bands and compounds of Pb, Bi or Po weren't tested."}, "notes": ["Spin–orbit coupling is left out. Where the edge is made of the p, d or f levels of Sb, it can change a mass severalfold, and the other values change with the mass.", "Masses are in electron masses, at the polar phonons' energy from each band edge, and α is the Fröhlich coupling. The model leaves out short-range forces, which can trap a carrier whatever its α.", "The remaining notes are on the crystal's structure and ground state.", "A real form can lie above another if it is made at high pressure or temperature. DFT can also misrank two forms, as r²SCAN puts rutile above anatase, and hcp Co above bcc.", "With spin–orbit coupling a gap in r²SCAN is usually too narrow, so it needn't be nearer the real one than the gap without."], "caution": "Some of these results are doubtful; see the notes after them.", "values": {"electron_frohlich_coupling": 0.336, "electron_polaron_binding_meV": 11, "electron_polaron_mass_m_e": 0.48, "hole_frohlich_coupling": 0.257, "hole_polaron_binding_meV": 8.2, "hole_polaron_mass_m_e": 0.24, "mean_longitudinal_polar_phonon_meV": 32}, "structure": {"cell": {"a": 6.297}, "sites": [["Li", "4a", 0, 0, 0], ["Li", "4c", 0.25, 0.25, 0.25], ["Cu", "4b", 0.5, 0.5, 0.5], ["Sb", "4d", 0.75, 0.75, 0.75]], "relaxed_in": "r²SCAN", "starting_structure": "a calculated one from the Materials Project"}, "ground_state": {"method": "r²SCAN", "program": "dft", "energy_above_hull_meV_per_atom": 33, "magnetic_order": "none"}, "notes_on_the_results": {"notes": ["ε∞ is 14.65 and ε₀ is 22.1, and 1/ε∞ − 1/ε₀, as a mean over directions, is 0.0231. The longitudinal polar modes that screen most lie between 16 and 35 meV.", "Electrons, at X: the conductivity mass is 0.45, and α uses ⟨√m⟩² = 0.49. Summed over the polar modes, α is 0.34, and with a mean phonon of 32 meV the length √(ħ/2mω) is 15.7 Å. The polaron is bound by 10.7 meV, and its mass is 0.48. By direction and band, the masses run from about 0.34 to 1.1 or more, so one mass stands for them only roughly.", "Holes, at Γ: the conductivity mass is 0.23, and α uses ⟨√m⟩² = 0.28, over 3 bands. Summed over the polar modes, α is 0.26, and with a mean phonon of 32 meV the length √(ħ/2mω) is 20.5 Å. The polaron is bound by 8.2 meV, and its mass is 0.24. With the band's anisotropy, the coupling is taken to add to the polaron's mass as α = 0.30 would in a round band. By direction and band, the masses run from about 0.069 to 2.0 or more, so one mass stands for them only roughly.", "With so narrow a calculated gap, ε∞ and a light band's mass can be far off, and the polarons' values with them.", "The remaining notes are on the crystal's structure and ground state.", "Another structure of this formula, one built by analogy with a form of Li₂CuAs, in space group P6_3/mmc, lies 7 meV per atom below the crystal.", "Without spin–orbit coupling, a narrow gap in r²SCAN of a compound of Sb, Te, Hg or Tl can be too wide as well as too narrow."]}, "run_times": {"this_property": ["r²SCAN DFPT Γ-point phonons, permittivity and Born charges with their ground state (4 atoms, 7×7×7 k-mesh, 8×8×8 k-mesh for the field's response in a reduced basis): 1.8 min on 4 vCPUs (Intel Xeon).", "r²SCAN single point with band energies, 2 runs (4 atoms, 7×7×7 k-mesh): 4 s (bands at 49 k-points) and 6 s (bands at 56 k-points) on 4 vCPUs.", "Together these used 7.7 vCPU-minutes."]}}